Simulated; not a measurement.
{"formula": "IrInSn3", "space_group": "Pmma", "property": "plasma frequency and Fermi velocity", "method": {"name": "r²SCAN", "program": "The DFT code and BoltzTraP2 26.3.1", "known_error": "In our tests on 28 metals, its plasma frequencies missed the measured ones by 13% in the median and were mostly too high, most of all in the magnets Fe and FeSn, at 1.7 and 2.6 times the measured."}, "notes": ["BoltzTraP2 interpolated the bands from 1008 irreducible k-points. The sums over the Fermi surface are at 300 K, without spin–orbit coupling. The plasma frequency is Drude's, unscreened. All electrons are taken to have one mean free path λ, which isn't calculated. Correlations that make electrons heavier are left out.", "The remaining notes are on the crystal's structure and ground state.", "r²SCAN puts grey tin, the reference for Sn, about 0.1 eV per atom too far below white tin, the metal (against the real difference in Mehl et al., arXiv:2010.07168). So a metal's formation energy can be about 0.1 eV too high for each Sn atom, as our fit to measured intermetallics also finds, with a wide scatter. That changes its energy above the hull only where elemental Sn is a competing phase."], "structure": {"cell": {"a": 8.886, "b": 4.513, "c": 6.098}, "sites": [["Ir", "2e", 0.25, 0, 0.003], ["In", "2f", 0.25, 0.5, 0.7375], ["Sn", "2f", 0.25, 0.5, 0.2604], ["Sn", "4i", 0.0024, 0, 0.7399]], "relaxed_in": "r²SCAN", "starting_structure": "a calculated one from the Alexandria database"}, "values": {"plasma_frequency_eV": 4.72, "rms_fermi_velocity_1e5_m_per_s": 7.04, "resistivity_times_mean_free_path_1e-16_ohm_m2": 16.2, "lowest_plasma_frequency_eV": 4.18, "highest_plasma_frequency_eV": 5.12, "resistivity_times_mean_free_path_along_best_axis_1e-16_ohm_m2": 13.3, "resistivity_times_mean_free_path_along_worst_axis_1e-16_ohm_m2": 20.8}, "ground_state": {"method": "r²SCAN", "program": "dft", "energy_above_hull_meV_per_atom": 116, "magnetic_order": "none"}, "notes_on_the_results": {"notes": ["The plasma frequency is 5.12 eV along c, 4.82 along b and 4.18 along a, with a root mean square of 4.72. On their own k-mesh, these sums have 0.42 states per eV and atom at the Fermi level.", "The resistivity times λ is 13.3 × 10⁻¹⁶ Ω m² along c, 16.1 along b and 20.8 along a, with a harmonic mean of 16.2.", "The remaining notes are on the crystal's structure and ground state.", "Another structure of this formula, one from our own calculations in space group P3_121, lies 66 meV per atom below the crystal."]}, "run_times": {"this_property": ["r²SCAN single point with band energies, 7 runs (10 atoms, 210 k-points): from 8 s (bands at 69 k-points) to 47 s (bands at 1,008 k-points) on 16 vCPUs, summing to 3.0 min.", "BoltzTraP2, band interpolation and Boltzmann transport, 4 runs (10 atoms, 8 bands): from 7 s (69 irreducible k-points) to 14 s (1,008 irreducible k-points) on 4 vCPUs (Intel Xeon), summing to 40 s.", "Together these used 50 vCPU-minutes."]}}